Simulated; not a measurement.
{"formula": "In2O3", "space_group": "Pbcn", "property": "point defect", "of": {"defect": "S on O's site", "site": ["O", "8d", 0.1508, 0.3903, 0.3955]}, "method": {"name": "DD-RSH-CAM supercell at one k-point, with the atoms held where r²SCAN left them after a search in PBEsol, and corrected for its size", "program": "VASP 6.6.1, with our DFT code for the band gap and the permittivities, and pydefect 0.10.1 for the correction", "known_error": "This sort of defect wasn't checked systematically, but donors' levels deeper than 0.1 eV were 0.4 eV from measured ones on average, and anion vacancies' 0.2 eV."}, "notes": ["No charge more positive than +4 was calculated, though it may reach one, so a level may be missing. An electron that might trap itself beside it wasn't sought. Only the nearest neighbours are listed, so longer bonds may be left out.", "In our tests on nine oxides of Zn, Cd or main-group metals, DD-RSH-CAM's gap was always wider than the measured one, by 0.7 eV on average. So this gap may be too wide, and levels may lie nearer one edge or both than is given.", "The remaining notes are on the crystal's structure and ground state.", "The gap of an oxide of Zn, Cd, In or tetravalent Sn in r²SCAN is often half the real one."], "caution": "Some of these results are doubtful; see the notes after them.", "values": {"host_band_gap_eV": 3.36, "stable_charges": [4, 0], "further_charges_may_be_stable": true, "transition_levels": [{"charges": "+4/0", "above_valence_band_eV": 2.18, "below_conduction_band_eV": 1.18}]}, "structure": {"cell": {"a": 7.974, "b": 5.516, "c": 5.611}, "sites": [["In", "8d", 0.1146, 0.2475, 0.0288], ["O", "4c", 0, 0.9573, 0.25], ["O", "8d", 0.1508, 0.3903, 0.3955]], "relaxed_in": "r²SCAN", "starting_structure": "a calculated one from the Materials Project"}, "ground_state": {"method": "r²SCAN", "program": "our DFT code", "energy_above_hull_meV_per_atom": 39, "magnetic_order": "none"}, "notes_on_the_results": {"notes": ["Charges from +4 to −2 were calculated, in a supercell of 80 atoms whose images lie 11.0 Å apart. There, at one mean-value k-point, away from Γ, VASP relaxed 25 defect structures with PBEsol, and then, with r²SCAN, the best at each charge that the defect held. A relaxation stops, often at its first step in the second functional, once it is predicted to gain under 4 meV more in the first or 8 meV in the second, and that gain is counted. One that runs out of steps may have up to 50 meV left. The size correction (after Kumagai and Oba) uses a static permittivity of 12.1 to 15.0 by axis. Of two sites it is on the one that is lowest at a charge of 0, by 0.41 eV in PBEsol. Its other charges were started only there, and on another site its levels may differ.", "VASP then ran DD-RSH-CAM on six of the defect's structures and on the perfect cell, with the atoms held. Those are the states that were stable in r²SCAN or might become so, and the hybrid hasn't tested any other charge. The valence-band top is the perfect cell's highest level, moved by r²SCAN's step from its k-point to the true top, and the gap of 3.4 eV is DD-RSH-CAM's by our DFT code. DD-RSH-CAM's share of exact exchange falls from 100% at short range to 21% at long range, which is the inverse of the crystal's electronic permittivity, and is half way between at 0.3 Å.", "As the Fermi level rises through the gap, the defect's charge goes from +4 to 0. (+4/0) lies 2.18 eV above the valence-band top and 1.18 eV below the conduction-band bottom. It takes more than one electron at once (negative U), and there the charge +3 lies 0.96 eV higher by a hydrogen-like estimate, +2 lies 0.26 eV higher and +1 lies 0.63 eV higher. No negative state was found to be stable in the gap.", "Counting from the valence-band top, the study from r²SCAN's energies, in HSE06's gap of 2.5 eV, has (+4/0) at 1.36 eV. That puts (+4/0) 1.12 eV below HSE06's conduction-band bottom.", "At a charge of 0, it has 4 In at 2.36 to 2.50 Å, where O had 4 In at 2.15 to 2.30 Å. At a charge of +4, it has 2 O at 1.58 to 1.61 Å, where O had 4 In at 2.15 to 2.30 Å (of which 4 In are now 2.51 to 3.01 Å away), and lies 0.9 Å off the site, and one In atom has moved 0.9 Å away from the defect's site.", "At a charge of +4, DD-RSH-CAM leaves a force of 1.7 eV/Å, net of any in the perfect cell, on an atom, so that state might gain up to some tenths of an eV by relaxing.", "The remaining notes are on the crystal's structure and ground state.", "The crystal lies 39 meV per atom above another structure of this formula, a measured one (COD 2310009) in space group Ia-3."]}, "run_times": {"this_property": ["Our DFT code, r²SCAN DFPT permittivity and Born charges with their ground state (20 atoms, 72 k-points, further k-points of its own for the field's response): 38 s on 16 vCPUs (AMD EPYC).", "Our DFT code, RPA@r²SCAN dielectric matrix at one q-point with its ground state (20 atoms, 2 k-points, 1,030 empty bands, 150 eV screening cutoff): 21 s on 16 vCPUs (AMD EPYC).", "Our DFT code, DD-RSH-CAM single point (20 atoms, 32 k-points): 57 s on 16 vCPUs (AMD EPYC).", "Our DFT code, DD-RSH-CAM's screened stand-in single point with band energies (20 atoms, 32 k-points, bands at 2 k-points): 89 s on 16 vCPUs (AMD EPYC).", "Our DFT code, r²SCAN single point (20 atoms, 36 k-points): 10 s on 4 vCPUs (AMD EPYC).", "Our DFT code, HSE06 single point with band energies (20 atoms, 32 k-points, bands at 2 k-points): 2.6 min on 16 vCPUs (Intel Xeon).", "Our DFT code, r²SCAN single point with band energies (20 atoms, 90 k-points, bands at 4 k-points): 10 s on 4 vCPUs (AMD EPYC).", "Our DFT code, r²SCAN DFPT Γ-point phonons, permittivity and Born charges with their ground state (20 atoms, 72 k-points, further k-points of its own for the field's response): 2.3 min on 16 vCPUs (AMD EPYC).", "pydefect, finite-size charge corrections, 37 runs: 2 to 5 s each on 4 vCPUs, summing to 87 s.", "Its runs, timed or not, include those on the perfect crystal, and the semilocal search for the defect's structures."]}}